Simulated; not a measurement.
{"formula": "BaPd2Bi2", "space_group": "P2_1/m", "property": "Bader charges", "method": {"name": "r²SCAN+rVV10, with Bader's analysis of the density", "program": "our DFT code", "known_error": "In our tests on over 100 crystals, our DFT code's and VASP's mean charges of an element differed by 0.01 e in the median, and by about 0.3 e at most, in perchlorates, where our DFT code's match a calculation with all the electrons."}, "notes": ["Sites are numbered by element in the order of the structure's list, and are given only where an element's atoms differ by 0.05 e or more.", "A Bader charge is not an oxidation state: in a salt it's usually smaller, and in an alloy it also counts how the atoms share the space.", "Our own script averages the atoms' charges, and gives any maximum of the density on a bond between two like atoms of a non-metal or metalloid to those atoms.", "Electrons between the atoms, as in an electride, count as an atom's unless the density has a maximum there.", "The values leave out spin–orbit coupling."], "caution": "The crystal's structure or ground state is in some doubt; see the notes after the results.", "values": {"mean_charges_e": {"Ba": 1.29, "Pd": -0.62, "Bi": -0.03}, "charges_of_unlike_sites_e": {"Pd1": -0.68, "Pd2": -0.56, "Bi1": -0.06, "Bi2": 0.0}, "mean_basin_volumes_Å3": {"Ba": 27.0, "Pd": 23.1, "Bi": 28.4}}, "structure": {"cell": {"a": 4.945, "b": 4.861, "c": 10.833, "beta": 91.46}, "sites": [["Ba", "2e", 0.2395, 0.25, 0.2417], ["Pd", "2e", 0.2513, 0.25, 0.6252], ["Pd", "2e", 0.8065, 0.25, 0.0006], ["Bi", "2e", 0.2881, 0.25, 0.8807], ["Bi", "2e", 0.7469, 0.25, 0.5016]], "relaxed_in": "r²SCAN+rVV10", "starting_structure": "a calculated one from the Materials Project"}, "ground_state": {"method": "r²SCAN+rVV10", "program": "our DFT code", "energy_above_hull_meV_per_atom": 0, "magnetic_order": "none"}, "notes_on_the_results": {"notes": ["The remaining notes are on the crystal's structure and ground state.", "Only estimates put some other structures of this formula higher, so one may still be lower. They rest partly on a stored DFT result in our DFT code's r²SCAN, shifted by a fit to the scale of our DFT code's r²SCAN+rVV10, and partly on a structure that a learned potential relaxed, and DFT didn't."]}, "run_times": {"this_property": ["Our DFT code, r²SCAN+rVV10 single point with Bader charges (10 atoms, 360 k-points): 15 s on 16 vCPUs (AMD EPYC)."]}}